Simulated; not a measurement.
{"material": "amorphous SiO₂ on SiGe", "family": "amorphous oxides melted in DFT on cubic channels", "design": {"channel": "SiGe", "host": "Si", "guest": null, "share": 0.3, "nitrogen": 0}, "what": "one periodic stack of amorphous SiO₂ and SiGe(001), with two interfaces", "formula": "Ge44O106Si89", "method": "A stack is periodic, with two abrupt interfaces on SiGe(001), and has no native oxide, interlayer, hydrogen or fixed charge. The insulator has just enough extra anions to take the electrons of the faces' cut bonds. The channel is an unstrained, ordered cell of eight atoms, and not a random alloy. The insulator was first melted and quenched between the faces by the learned potential PET-MAD. It was melted again by Langevin dynamics in r²SCAN (420 eV, Γ point, steps of 3 fs, every mass set to 25 u), for 3.6 ps at 4500 K, and cooled over 8.1 ps. The channel was held as the potential had left it, and its outer three planes were freed below 1100 K. Then r²SCAN relaxed it for up to about eight steps at one k-point, with the channel's inner planes held, and lined up the two sides by the potentials at their atoms. The insulator's edges are medians over 6 cells of the glass alone, which PET-MAD quenched and r²SCAN relaxed. They are from PBE0 with 1/ε∞ of exact exchange, in one snapshot of PET-MAD's zero-point and 300 K vibrations. The channel's edges are HSE06's at r²SCAN's lattice, with the valence edge raised as spin–orbit coupling raises r²SCAN's. The code is our DFT code, but for the channel's lattice and spin–orbit shift and the glass's ε∞, which are VASP's.", "check_against_measurements": {"summary": "This method failed its check, on eight pairs whose measured values were already known, all by internal photoemission in one group. The insulator's conduction edge over the channel's valence edge was 0.46 eV off about its mean miss (root mean square), where 0.35 was asked. The same stacks gave about 0.6 without the DFT melt, and one value for every pair would give 0.22. The edge lay 0.4 eV too low on silicon, on average, with ZrO₂'s 0.9 eV too low, and 0.4 eV too high on Ge and GaAs. Barriers for holes weren't scored. The channel's gap, which the barrier for electrons subtracts, is unchecked, as are the density, the permittivity and the bonds.", "properties": {}}, "caveats": ["The channel's faces keep much of the shape that the potential gave them. In trials, about three quarters of silicon's bonds to the insulator outlasted the DFT melt, and a third of Ge's and GaAs's. A silica-rich glass may melt only in part, as half or more of a silica layer's bonds outlasted it too.", "A stack has a gap if r²SCAN gives it over 0.3 eV at its one k-point. The others are averaged in, and the mean is unsound if they are the majority.", "By our own rule, a cell is partly crystallised if its cations' strongest Bragg peak is over half a perfect crystal's. Glassy ones have 0.15 to 0.4 of it, and some lie between.", "The hybrid's gaps of these glasses can miss those of real films by about 2 eV either way. Silica's is 9.9 eV against a measured 8.9 (Afanas'ev and Stesmans, 2000)."], "this_stack": {"electron_barrier_ev": 3.261, "hole_barrier_ev": 5.688, "r2scan_gap_at_one_k_point_ev": 0.14}, "mean_of_all_stacks": {"electron_barrier_ev": 3.474, "hole_barrier_ev": 5.475, "percent_with_a_gap": 50.0}, "partly_crystallised": false, "strongest_bragg_peak_of_the_cations": 0.208, "mean_atom_of_the_channel_faces": {"bonds_to_insulator_anions": 2.125, "bonds_to_insulator_cations": 0.0, "bonds_along_the_face": 0.0, "share_with_under_four_bonds": 0.125}, "largest_force_left_ev_angstrom": 0.142, "without_the_dft_melt": {"electron_barrier_ev": 3.695, "hole_barrier_ev": 5.254}, "share_of_face_bonds_that_outlasted_the_dft_melt": 0.81, "share_of_insulator_bonds_that_outlasted_it": 0.74, "oxygen_oxygen_bonds": 0, "structure_from_learned_potential": {"lattice_angstrom": [[11.106, 0.0, 0.0], [0.0, 11.106, 0.0], [0.0, 0.0, 32.581]], "sites_fractional": [["Si", 0.0165, 0.9818, 0.4386], ["Ge", 0.2748, 0.3077, 0.4204], ["Si", 0.0121, 0.5112, 0.4353], ["Ge", 0.2611, 0.7491, 0.4176], ["Si", 0.5116, 0.0048, 0.4247], ["Ge", 0.7691, 0.2323, 0.4109], ["Si", 0.5223, 0.4465, 0.4433], ["Ge", 0.7798, 0.8004, 0.4277], ["Si", 0.1228, 0.4025, 0.3809], ["Ge", 0.3866, 0.1391, 0.3859], ["Si", 0.1232, 0.8862, 0.3836], ["Ge", 0.4073, 0.6171, 0.3845], ["Si", 0.6278, 0.3804, 0.3844], ["Ge", 0.9087, 0.1027, 0.3779], ["Si", 0.6288, 0.8848, 0.381], ["Ge", 0.8924, 0.6401, 0.3903], ["Si", 0.0099, 0.2595, 0.3404], ["Ge", 0.2536, 0.0096, 0.3425], ["Si", 0.0079, 0.7547, 0.3417], ["Ge", 0.2564, 0.5177, 0.3399], ["Si", 0.5089, 0.2563, 0.3408], ["Ge", 0.7516, 0.007, 0.3383], ["Si", 0.5083, 0.7552, 0.3402], ["Ge", 0.7566, 0.5118, 0.3445], ["Si", 0.1223, 0.125, 0.2983], ["Ge", 0.3778, 0.375, 0.2983], ["Si", 0.1223, 0.625, 0.2983], ["Ge", 0.3778, 0.875, 0.2983], ["Si", 0.6223, 0.125, 0.2983], ["Ge", 0.8778, 0.375, 0.2983], ["Si", 0.6223, 0.625, 0.2983], ["Ge", 0.8778, 0.875, 0.2983], ["Si", 0.0027, 0.0, 0.2557], ["Ge", 0.2472, 0.25, 0.2557], ["Si", 0.0027, 0.5, 0.2557], ["Ge", 0.2472, 0.75, 0.2557], ["Si", 0.5027, 0.0, 0.2557], ["Ge", 0.7472, 0.25, 0.2557], ["Si", 0.5027, 0.5, 0.2557], ["Ge", 0.7472, 0.75, 0.2557], ["Si", 0.1223, 0.375, 0.2131], ["Ge", 0.3778, 0.125, 0.2131], ["Si", 0.1223, 0.875, 0.2131], ["Ge", 0.3778, 0.625, 0.2131], ["Si", 0.6223, 0.375, 0.2131], ["Ge", 0.8778, 0.125, 0.2131], ["Si", 0.6223, 0.875, 0.2131], ["Ge", 0.8778, 0.625, 0.2131], ["Si", 0.0027, 0.25, 0.1704], ["Ge", 0.2472, 0.0, 0.1704], ["Si", 0.0027, 0.75, 0.1704], ["Ge", 0.2472, 0.5, 0.1704], ["Si", 0.5027, 0.25, 0.1704], ["Ge", 0.7472, 0.0, 0.1704], ["Si", 0.5027, 0.75, 0.1704], ["Ge", 0.7472, 0.5, 0.1704], ["Si", 0.1223, 0.125, 0.1278], ["Ge", 0.3778, 0.375, 0.1278], ["Si", 0.1223, 0.625, 0.1278], ["Ge", 0.3778, 0.875, 0.1278], ["Si", 0.6223, 0.125, 0.1278], ["Ge", 0.8778, 0.375, 0.1278], ["Si", 0.6223, 0.625, 0.1278], ["Ge", 0.8778, 0.875, 0.1278], ["Si", 0.0096, 0.9998, 0.0828], ["Ge", 0.2451, 0.2497, 0.0833], ["Si", 0.9997, 0.5063, 0.0862], ["Ge", 0.2464, 0.7534, 0.0801], ["Si", 0.5086, 0.9903, 0.0865], ["Ge", 0.7469, 0.2477, 0.0856], ["Si", 0.5016, 0.4971, 0.085], ["Ge", 0.7464, 0.7492, 0.0866], ["Si", 0.1055, 0.3793, 0.0425], ["Ge", 0.3947, 0.1213, 0.0467], ["Si", 0.118, 0.8796, 0.0327], ["Ge", 0.3914, 0.6278, 0.0401], ["Si", 0.6101, 0.3588, 0.0427], ["Ge", 0.8868, 0.1329, 0.0431], ["Si", 0.6173, 0.858, 0.0419], ["Ge", 0.8818, 0.6369, 0.044], ["Si", 0.9543, 0.2928, 0.998], ["Ge", 0.272, 0.014, 0.9978], ["Si", 0.9527, 0.7818, 0.9924], ["Ge", 0.2557, 0.4915, 0.0063], ["Si", 0.5404, 0.1961, 0.9971], ["Ge", 0.7537, 0.9933, 0.0104], ["Si", 0.5462, 0.7037, 0.9925], ["Ge", 0.7444, 0.4963, 0.0128], ["O", 0.4956, 0.4495, 0.7194], ["O", 0.0965, 0.4538, 0.8179], ["O", 0.9649, 0.8356, 0.849], ["O", 0.3807, 0.417, 0.4384], ["Si", 0.5907, 0.6813, 0.4925], ["Si", 0.7326, 0.2814, 0.8891], ["Si", 0.6416, 0.3315, 0.5211], ["O", 0.107, 0.7902, 0.5974], ["O", 0.9934, 0.5265, 0.603], ["O", 0.8091, 0.5093, 0.8295], ["O", 0.345, 0.094, 0.8642], ["Si", 0.4532, 0.1829, 0.8469], ["O", 0.8095, 0.1282, 0.7502], ["Si", 0.0908, 0.8277, 0.823], ["O", 0.5648, 0.0914, 0.6631], ["O", 0.5514, 0.6632, 0.6153], ["O", 0.2305, 0.1437, 0.9675], ["O", 0.7814, 0.3524, 0.7666], ["O", 0.888, 0.9116, 0.4454], ["O", 0.3869, 0.8671, 0.8854], ["O", 0.8888, 0.8742, 0.5785], ["O", 0.0176, 0.4666, 0.9314], ["Si", 0.2997, 0.2022, 0.7762], ["O", 0.6928, 0.9482, 0.7073], ["Si", 0.8732, 0.326, 0.4891], ["O", 0.4611, 0.4438, 0.6235], ["O", 0.6367, 0.3549, 0.9172], ["Si", 0.8645, 0.5435, 0.6275], ["O", 0.2444, 0.534, 0.8737], ["O", 0.2044, 0.6007, 0.6277], ["O", 0.2172, 0.6426, 0.5459], ["O", 0.3474, 0.7709, 0.6035], ["O", 0.6508, 0.2614, 0.619], ["O", 0.6509, 0.105, 0.9872], ["O", 0.4077, 0.2461, 0.6057], ["Si", 0.1183, 0.4834, 0.6256], ["O", 0.5773, 0.3593, 0.4781], ["O", 0.2328, 0.723, 0.4702], ["O", 0.9223, 0.5093, 0.7239], ["O", 0.0794, 0.4309, 0.6699], ["O", 0.9692, 0.2535, 0.7991], ["O", 0.3695, 0.9387, 0.963], ["Si", 0.723, 0.4113, 0.8068], ["Si", 0.8058, 0.042, 0.7099], ["Si", 0.2225, 0.7021, 0.5928], ["O", 0.7969, 0.2238, 0.4646], ["O", 0.0238, 0.6181, 0.8748], ["Si", 0.3654, 0.6854, 0.7266], ["O", 0.7459, 0.7282, 0.8451], ["Si", 0.8381, 0.6227, 0.7119], ["Si", 0.6319, 0.0585, 0.5066], ["O", 0.0769, 0.9749, 0.5507], ["O", 0.8919, 0.7317, 0.7375], ["Si", 0.35, 0.4267, 0.7188], ["O", 0.566, 0.386, 0.5581], ["O", 0.7364, 0.1438, 0.9042], ["O", 0.5107, 0.9923, 0.5226], ["Si", 0.8229, 0.85, 0.8368], ["Si", 0.3273, 0.9527, 0.8502], ["Si", 0.1305, 0.5718, 0.8452], ["O", 0.0291, 0.7564, 0.522], ["Si", 0.9595, 0.5955, 0.918], ["Si", 0.4215, 0.8964, 0.5018], ["O", 0.993, 0.2734, 0.5107], ["O", 0.3361, 0.3526, 0.9969], ["O", 0.4917, 0.6654, 0.7515], ["O", 0.648, 0.6014, 0.9837], ["Si", 0.458, 0.8842, 0.9287], ["O", 0.5049, 0.7568, 0.9482], ["O", 0.5707, 0.0987, 0.8527], ["Si", 0.6582, 0.0339, 0.8854], ["Si", 0.9511, 0.4044, 0.6912], ["O", 0.7799, 0.3818, 0.5218], ["O", 0.3944, 0.6896, 0.6779], ["O", 0.1143, 0.9337, 0.4726], ["O", 0.303, 0.3213, 0.7484], ["O", 0.6092, 0.5383, 0.8695], ["Si", 0.6542, 0.667, 0.5807], ["O", 0.6073, 0.4829, 0.7886], ["O", 0.4696, 0.9698, 0.7274], ["O", 0.7463, 0.9827, 0.5233], ["O", 0.2091, 0.3855, 0.6042], ["O", 0.0711, 0.2875, 0.8741], ["O", 0.9853, 0.6993, 0.9523], ["O", 0.0562, 0.8678, 0.7763], ["O", 0.2355, 0.5528, 0.9558], ["Si", 0.2911, 0.4816, 0.9168], ["Si", 0.6837, 0.1292, 0.6371], ["O", 0.6134, 0.0631, 0.456], ["Si", 0.3188, 0.2574, 0.9591], ["O", 0.7647, 0.5808, 0.5943], ["O", 0.8162, 0.5934, 0.9077], ["Si", 0.1727, 0.9869, 0.5144], ["O", 0.3046, 0.8124, 0.7419], ["O", 0.1824, 0.314, 0.4651], ["O", 0.1958, 0.1292, 0.51], ["O", 0.6974, 0.3056, 0.8407], ["Si", 0.1384, 0.6714, 0.5044], ["O", 0.6736, 0.8102, 0.5739], ["O", 0.2648, 0.3363, 0.9214], ["O", 0.4304, 0.197, 0.7982], ["O", 0.0036, 0.2456, 0.9534], ["O", 0.4597, 0.2115, 0.9548], ["Si", 0.9254, 0.8628, 0.7543], ["O", 0.2901, 0.5581, 0.7309], ["O", 0.6978, 0.5912, 0.7214], ["O", 0.5505, 0.5829, 0.4582], ["O", 0.7151, 0.0338, 0.6007], ["O", 0.6249, 0.6159, 0.5349], ["Si", 0.8823, 0.2512, 0.7592], ["O", 0.8454, 0.3878, 0.9878], ["Si", 0.0827, 0.3081, 0.8248], ["O", 0.4741, 0.763, 0.5034], ["O", 0.4112, 0.9293, 0.4521], ["O", 0.0735, 0.5643, 0.4772], ["O", 0.3923, 0.9279, 0.806], ["Si", 0.0211, 0.8452, 0.5625], ["O", 0.8609, 0.3392, 0.8954], ["Si", 0.1011, 0.2106, 0.4847], ["O", 0.823, 0.8903, 0.789], ["O", 0.4362, 0.4942, 0.9186], ["O", 0.5198, 0.8689, 0.6539], ["Si", 0.7445, 0.5943, 0.864], ["O", 0.6371, 0.1881, 0.5273], ["O", 0.152, 0.6936, 0.8188], ["Si", 0.5317, 0.3301, 0.6021], ["O", 0.5795, 0.9614, 0.9191], ["O", 0.3089, 0.3692, 0.6755], ["Si", 0.3577, 0.9441, 0.7577], ["Si", 0.3372, 0.3611, 0.6276], ["O", 0.0335, 0.1283, 0.4494], ["O", 0.9088, 0.4185, 0.452], ["O", 0.1863, 0.9186, 0.8443], ["Si", 0.7564, 0.9279, 0.5699], ["O", 0.7988, 0.1245, 0.6683], ["O", 0.756, 0.9499, 0.8637], ["O", 0.8537, 0.8864, 0.9814], ["O", 0.464, 0.32, 0.8654], ["Si", 0.4535, 0.7483, 0.6377], ["O", 0.8513, 0.417, 0.6537], ["O", 0.8592, 0.6481, 0.6628], ["Si", 0.5579, 0.966, 0.6887], ["O", 0.9551, 0.2805, 0.7167], ["O", 0.1962, 0.2305, 0.8097], ["O", 0.923, 0.9566, 0.716], ["O", 0.2769, 0.0692, 0.7551], ["Si", 0.994, 0.3317, 0.9132], ["Si", 0.5354, 0.4271, 0.8911], ["O", 0.2933, 0.9117, 0.5239], ["O", 0.7003, 0.7599, 0.4735], ["Si", 0.5767, 0.5468, 0.7451]]}, "structure_after_r2scan_melt": {"lattice_angstrom": [[11.106, 0.0, 0.0], [0.0, 11.106, 0.0], [0.0, 0.0, 32.581]], "sites_fractional": [["Si", 0.0287, 0.9434, 0.4456], ["Ge", 0.2695, 0.2876, 0.4243], ["Si", 0.9993, 0.4939, 0.4379], ["Ge", 0.2825, 0.756, 0.4019], ["Si", 0.4704, 0.9632, 0.4255], ["Ge", 0.7654, 0.1954, 0.4159], ["Si", 0.5253, 0.4254, 0.4472], ["Ge", 0.7779, 0.7854, 0.4283], ["Si", 0.1133, 0.3833, 0.3847], ["Ge", 0.3832, 0.1286, 0.3882], ["Si", 0.1097, 0.8868, 0.3817], ["Ge", 0.4107, 0.5917, 0.3817], ["Si", 0.631, 0.3572, 0.3874], ["Ge", 0.9146, 0.0912, 0.3758], ["Si", 0.623, 0.8779, 0.3842], ["Ge", 0.8848, 0.6259, 0.3907], ["Si", 0.0048, 0.253, 0.3401], ["Ge", 0.2486, 0.0111, 0.3431], ["Si", 0.0007, 0.7482, 0.3413], ["Ge", 0.2435, 0.5022, 0.3405], ["Si", 0.506, 0.2486, 0.3423], ["Ge", 0.7445, 0.0009, 0.3395], ["Si", 0.5045, 0.7516, 0.3412], ["Ge", 0.7478, 0.501, 0.3462], ["Si", 0.1223, 0.125, 0.2983], ["Ge", 0.3778, 0.375, 0.2983], ["Si", 0.1223, 0.625, 0.2983], ["Ge", 0.3778, 0.875, 0.2983], ["Si", 0.6223, 0.125, 0.2983], ["Ge", 0.8778, 0.375, 0.2983], ["Si", 0.6223, 0.625, 0.2983], ["Ge", 0.8778, 0.875, 0.2983], ["Si", 0.0027, 0.0, 0.2557], ["Ge", 0.2472, 0.25, 0.2557], ["Si", 0.0027, 0.5, 0.2557], ["Ge", 0.2472, 0.75, 0.2557], ["Si", 0.5027, 0.0, 0.2557], ["Ge", 0.7472, 0.25, 0.2557], ["Si", 0.5027, 0.5, 0.2557], ["Ge", 0.7472, 0.75, 0.2557], ["Si", 0.1223, 0.375, 0.2131], ["Ge", 0.3778, 0.125, 0.2131], ["Si", 0.1223, 0.875, 0.2131], ["Ge", 0.3778, 0.625, 0.2131], ["Si", 0.6223, 0.375, 0.2131], ["Ge", 0.8778, 0.125, 0.2131], ["Si", 0.6223, 0.875, 0.2131], ["Ge", 0.8778, 0.625, 0.2131], ["Si", 0.0027, 0.25, 0.1704], ["Ge", 0.2472, 0.0, 0.1704], ["Si", 0.0027, 0.75, 0.1704], ["Ge", 0.2472, 0.5, 0.1704], ["Si", 0.5027, 0.25, 0.1704], ["Ge", 0.7472, 0.0, 0.1704], ["Si", 0.5027, 0.75, 0.1704], ["Ge", 0.7472, 0.5, 0.1704], ["Si", 0.1223, 0.125, 0.1278], ["Ge", 0.3778, 0.375, 0.1278], ["Si", 0.1223, 0.625, 0.1278], ["Ge", 0.3778, 0.875, 0.1278], ["Si", 0.6223, 0.125, 0.1278], ["Ge", 0.8778, 0.375, 0.1278], ["Si", 0.6223, 0.625, 0.1278], ["Ge", 0.8778, 0.875, 0.1278], ["Si", 0.002, 0.0029, 0.0829], ["Ge", 0.2483, 0.2441, 0.0811], ["Si", 0.0065, 0.5055, 0.0834], ["Ge", 0.2463, 0.7487, 0.0825], ["Si", 0.5113, 0.9948, 0.0849], ["Ge", 0.7452, 0.2513, 0.0843], ["Si", 0.4962, 0.5052, 0.0875], ["Ge", 0.7475, 0.7548, 0.0881], ["Si", 0.1298, 0.3843, 0.0378], ["Ge", 0.3763, 0.0994, 0.0427], ["Si", 0.103, 0.8707, 0.038], ["Ge", 0.4057, 0.6474, 0.0399], ["Si", 0.6171, 0.3827, 0.0474], ["Ge", 0.887, 0.1456, 0.0374], ["Si", 0.6538, 0.8932, 0.0424], ["Ge", 0.8917, 0.6504, 0.0455], ["Si", 0.9581, 0.3163, 0.9981], ["Ge", 0.2409, 0.9832, 0.9986], ["Si", 0.9529, 0.7882, 0.9912], ["Ge", 0.2703, 0.5163, 0.0016], ["Si", 0.5066, 0.1854, 0.993], ["Ge", 0.7708, 0.0286, 0.9901], ["Si", 0.5751, 0.7466, 0.999], ["Ge", 0.7486, 0.5215, 0.0168], ["O", 0.5374, 0.5804, 0.6961], ["O", 0.0932, 0.5267, 0.8277], ["O", 0.9176, 0.9316, 0.861], ["O", 0.3818, 0.3942, 0.4411], ["Si", 0.5932, 0.6615, 0.4899], ["Si", 0.8407, 0.2278, 0.9157], ["Si", 0.6209, 0.2942, 0.5284], ["O", 0.9912, 0.702, 0.5991], ["O", 0.8969, 0.6254, 0.764], ["O", 0.021, 0.3047, 0.8035], ["O", 0.3744, 0.2524, 0.8756], ["Si", 0.4863, 0.2387, 0.8432], ["O", 0.8313, 0.0468, 0.7328], ["Si", 0.0554, 0.885, 0.8628], ["O", 0.3173, 0.1326, 0.6872], ["O", 0.4281, 0.7098, 0.5695], ["O", 0.2795, 0.0687, 0.9113], ["O", 0.8484, 0.4394, 0.8201], ["O", 0.8943, 0.886, 0.4475], ["O", 0.3635, 0.8619, 0.8944], ["O", 0.8546, 0.8645, 0.5624], ["O", 0.0642, 0.4722, 0.9378], ["Si", 0.3694, 0.3796, 0.7747], ["O", 0.6596, 0.8791, 0.7269], ["Si", 0.8687, 0.313, 0.4979], ["O", 0.3939, 0.7325, 0.6675], ["O", 0.749, 0.3401, 0.9188], ["Si", 0.6148, 0.5487, 0.6551], ["O", 0.3838, 0.5015, 0.8701], ["O", 0.0862, 0.5065, 0.6351], ["O", 0.121, 0.5425, 0.5565], ["O", 0.2217, 0.6994, 0.6096], ["O", 0.627, 0.2083, 0.6365], ["O", 0.6193, 0.0984, 0.983], ["O", 0.5565, 0.4405, 0.6303], ["Si", 0.0783, 0.4361, 0.6777], ["O", 0.5693, 0.3731, 0.4914], ["O", 0.2508, 0.6797, 0.5105], ["O", 0.2999, 0.6219, 0.7279], ["O", 0.0956, 0.5375, 0.7133], ["O", 0.7563, 0.2572, 0.707], ["O", 0.3147, 0.8575, 0.9727], ["Si", 0.8859, 0.2963, 0.8214], ["Si", 0.7802, 0.933, 0.707], ["Si", 0.1051, 0.6083, 0.6014], ["O", 0.8101, 0.2178, 0.4674], ["O", 0.1617, 0.6361, 0.8975], ["Si", 0.4022, 0.5919, 0.8306], ["O", 0.7449, 0.7611, 0.8528], ["Si", 0.1608, 0.6657, 0.7202], ["Si", 0.6281, 0.0533, 0.4833], ["O", 0.0875, 0.8898, 0.5613], ["O", 0.0818, 0.7477, 0.752], ["Si", 0.4311, 0.67, 0.7108], ["O", 0.5379, 0.3055, 0.5696], ["O", 0.8108, 0.1037, 0.9377], ["O", 0.5026, 0.9854, 0.474], ["Si", 0.8122, 0.877, 0.8315], ["Si", 0.2452, 0.9457, 0.8897], ["Si", 0.1492, 0.648, 0.8481], ["O", 0.0018, 0.7109, 0.5195], ["Si", 0.0957, 0.6145, 0.9409], ["Si", 0.3648, 0.7566, 0.5269], ["O", 0.9945, 0.2571, 0.515], ["O", 0.5454, 0.3194, 0.0094], ["O", 0.8818, 0.8246, 0.7103], ["O", 0.657, 0.6291, 0.9869], ["Si", 0.4039, 0.802, 0.9381], ["O", 0.5383, 0.8221, 0.9567], ["O", 0.5162, 0.0965, 0.8355], ["Si", 0.5899, 0.0279, 0.7988], ["Si", 0.8063, 0.3946, 0.6988], ["O", 0.7646, 0.3292, 0.5336], ["O", 0.5168, 0.6759, 0.8417], ["O", 0.1221, 0.891, 0.4808], ["O", 0.4195, 0.5126, 0.7889], ["O", 0.6906, 0.5388, 0.8761], ["Si", 0.574, 0.6945, 0.5753], ["O", 0.687, 0.5975, 0.7979], ["O", 0.504, 0.0157, 0.6431], ["O", 0.7195, 0.9684, 0.5088], ["O", 0.1816, 0.3322, 0.6788], ["O", 0.2081, 0.2671, 0.9401], ["O", 0.1744, 0.6305, 0.9813], ["O", 0.4248, 0.9549, 0.7165], ["O", 0.4054, 0.6593, 0.9309], ["Si", 0.4117, 0.5188, 0.92], ["Si", 0.6429, 0.0627, 0.6338], ["O", 0.663, 0.0819, 0.4353], ["Si", 0.325, 0.2019, 0.9192], ["O", 0.619, 0.6543, 0.6207], ["O", 0.9855, 0.7046, 0.9505], ["Si", 0.1731, 0.941, 0.5252], ["O", 0.2806, 0.6721, 0.8276], ["O", 0.1976, 0.2557, 0.4722], ["O", 0.1603, 0.0864, 0.5265], ["O", 0.8778, 0.2334, 0.8667], ["Si", 0.1178, 0.6203, 0.5141], ["O", 0.6235, 0.8279, 0.5658], ["O", 0.3233, 0.4587, 0.9531], ["O", 0.452, 0.2821, 0.7972], ["O", 0.9736, 0.2736, 0.9416], ["O", 0.4374, 0.205, 0.9499], ["Si", 0.9367, 0.7617, 0.753], ["O", 0.4796, 0.7527, 0.7484], ["O", 0.7438, 0.4948, 0.6692], ["O", 0.5612, 0.565, 0.4547], ["O", 0.6994, 0.0347, 0.5886], ["O", 0.6211, 0.6126, 0.537], ["Si", 0.7575, 0.1678, 0.7463], ["O", 0.8532, 0.4134, 0.9911], ["Si", 0.1242, 0.3852, 0.8236], ["O", 0.4715, 0.7416, 0.4943], ["O", 0.3579, 0.8725, 0.4283], ["O", 0.099, 0.5494, 0.4702], ["O", 0.1773, 0.9573, 0.8455], ["Si", 0.9784, 0.7922, 0.5606], ["O", 0.1233, 0.3381, 0.8718], ["Si", 0.0956, 0.1727, 0.4927], ["O", 0.8829, 0.8429, 0.7896], ["O", 0.5399, 0.4508, 0.9261], ["O", 0.2897, 0.9251, 0.6466], ["Si", 0.6597, 0.645, 0.8434], ["O", 0.5987, 0.1579, 0.5146], ["O", 0.0555, 0.7552, 0.8407], ["Si", 0.5292, 0.3049, 0.6192], ["O", 0.7119, 0.9779, 0.8215], ["O", 0.3719, 0.3468, 0.7251], ["Si", 0.5241, 0.8927, 0.7465], ["Si", 0.3172, 0.2784, 0.6831], ["O", 0.0311, 0.0877, 0.457], ["O", 0.901, 0.4317, 0.469], ["O", 0.1192, 0.8851, 0.9085], ["Si", 0.7249, 0.9257, 0.5562], ["O", 0.7399, 0.9926, 0.6633], ["O", 0.6246, 0.1224, 0.7618], ["O", 0.8559, 0.8869, 0.9753], ["O", 0.6003, 0.3199, 0.8584], ["Si", 0.2665, 0.7787, 0.6483], ["O", 0.944, 0.3789, 0.6844], ["O", 0.1595, 0.7521, 0.6806], ["Si", 0.3852, 0.0088, 0.6724], ["O", 0.7778, 0.4423, 0.7444], ["O", 0.2363, 0.3696, 0.7938], ["O", 0.8181, 0.2168, 0.788], ["O", 0.3964, 0.2964, 0.6416], ["Si", 0.098, 0.342, 0.9202], ["Si", 0.6447, 0.4115, 0.8946], ["O", 0.3114, 0.8923, 0.5313], ["O", 0.713, 0.7322, 0.4749], ["Si", 0.8052, 0.5272, 0.7823]]}, "structure_after_r2scan": {"lattice_angstrom": [[11.106, 0.0, 0.0], [0.0, 11.106, 0.0], [0.0, 0.0, 32.581]], "sites_fractional": [["Si", 0.0312, 0.9314, 0.4483], ["Ge", 0.2691, 0.2767, 0.424], ["Si", 0.0119, 0.4979, 0.4374], ["Ge", 0.2841, 0.7516, 0.4032], ["Si", 0.4699, 0.9649, 0.4256], ["Ge", 0.7692, 0.1857, 0.4157], ["Si", 0.5203, 0.4081, 0.4499], ["Ge", 0.7819, 0.7746, 0.4292], ["Si", 0.1177, 0.379, 0.3852], ["Ge", 0.38, 0.1221, 0.3854], ["Si", 0.1118, 0.8763, 0.3839], ["Ge", 0.413, 0.592, 0.3819], ["Si", 0.63, 0.3444, 0.3893], ["Ge", 0.9193, 0.0843, 0.3759], ["Si", 0.6268, 0.8752, 0.3861], ["Ge", 0.888, 0.6203, 0.3901], ["Si", 0.0036, 0.2503, 0.3401], ["Ge", 0.244, 0.0019, 0.3421], ["Si", 0.999, 0.7459, 0.3416], ["Ge", 0.2463, 0.5036, 0.3413], ["Si", 0.5023, 0.2469, 0.3415], ["Ge", 0.7459, 0.9994, 0.3397], ["Si", 0.5062, 0.7503, 0.3412], ["Ge", 0.7458, 0.494, 0.3466], ["Si", 0.1223, 0.125, 0.2983], ["Ge", 0.3778, 0.375, 0.2983], ["Si", 0.1223, 0.625, 0.2983], ["Ge", 0.3778, 0.875, 0.2983], ["Si", 0.6223, 0.125, 0.2983], ["Ge", 0.8778, 0.375, 0.2983], ["Si", 0.6223, 0.625, 0.2983], ["Ge", 0.8778, 0.875, 0.2983], ["Si", 0.0027, 0.0, 0.2557], ["Ge", 0.2472, 0.25, 0.2557], ["Si", 0.0027, 0.5, 0.2557], ["Ge", 0.2472, 0.75, 0.2557], ["Si", 0.5027, 0.0, 0.2557], ["Ge", 0.7472, 0.25, 0.2557], ["Si", 0.5027, 0.5, 0.2557], ["Ge", 0.7472, 0.75, 0.2557], ["Si", 0.1223, 0.375, 0.2131], ["Ge", 0.3778, 0.125, 0.2131], ["Si", 0.1223, 0.875, 0.2131], ["Ge", 0.3778, 0.625, 0.2131], ["Si", 0.6223, 0.375, 0.2131], ["Ge", 0.8778, 0.125, 0.2131], ["Si", 0.6223, 0.875, 0.2131], ["Ge", 0.8778, 0.625, 0.2131], ["Si", 0.0027, 0.25, 0.1704], ["Ge", 0.2472, 0.0, 0.1704], ["Si", 0.0027, 0.75, 0.1704], ["Ge", 0.2472, 0.5, 0.1704], ["Si", 0.5027, 0.25, 0.1704], ["Ge", 0.7472, 0.0, 0.1704], ["Si", 0.5027, 0.75, 0.1704], ["Ge", 0.7472, 0.5, 0.1704], ["Si", 0.1223, 0.125, 0.1278], ["Ge", 0.3778, 0.375, 0.1278], ["Si", 0.1223, 0.625, 0.1278], ["Ge", 0.3778, 0.875, 0.1278], ["Si", 0.6223, 0.125, 0.1278], ["Ge", 0.8778, 0.375, 0.1278], ["Si", 0.6223, 0.625, 0.1278], ["Ge", 0.8778, 0.875, 0.1278], ["Si", 1.0, 0.0046, 0.0826], ["Ge", 0.2446, 0.2443, 0.0819], ["Si", 0.0093, 0.5003, 0.084], ["Ge", 0.2492, 0.7491, 0.0807], ["Si", 0.5103, 0.9905, 0.0852], ["Ge", 0.7462, 0.2479, 0.0848], ["Si", 0.4982, 0.505, 0.0864], ["Ge", 0.7494, 0.7525, 0.0872], ["Si", 0.125, 0.3773, 0.0367], ["Ge", 0.3788, 0.1045, 0.0427], ["Si", 0.0946, 0.8638, 0.0372], ["Ge", 0.4056, 0.6393, 0.0381], ["Si", 0.6159, 0.3773, 0.0466], ["Ge", 0.8808, 0.1375, 0.0381], ["Si", 0.6471, 0.8843, 0.0414], ["Ge", 0.8889, 0.6398, 0.0458], ["Si", 0.9521, 0.3054, 0.9975], ["Ge", 0.2607, 0.9506, 0.0077], ["Si", 0.9474, 0.7739, 0.991], ["Ge", 0.2669, 0.5103, 0.0013], ["Si", 0.5061, 0.1799, 0.991], ["Ge", 0.7633, 0.0162, 0.9911], ["Si", 0.5748, 0.7353, 0.9975], ["Ge", 0.748, 0.5121, 0.0152], ["O", 0.5353, 0.5616, 0.7019], ["O", 0.0878, 0.5091, 0.8251], ["O", 0.9063, 0.9043, 0.8636], ["O", 0.3782, 0.3832, 0.4425], ["Si", 0.5961, 0.649, 0.4915], ["Si", 0.8355, 0.2093, 0.9157], ["Si", 0.6341, 0.2887, 0.5302], ["O", 0.9975, 0.6831, 0.596], ["O", 0.8874, 0.6187, 0.7744], ["O", 0.0174, 0.2755, 0.8049], ["O", 0.3572, 0.2149, 0.874], ["Si", 0.4728, 0.2118, 0.8429], ["O", 0.823, 0.0247, 0.7332], ["Si", 0.0469, 0.8674, 0.8652], ["O", 0.311, 0.1051, 0.6853], ["O", 0.4364, 0.7088, 0.5717], ["O", 0.2611, 0.0489, 0.9217], ["O", 0.8433, 0.4122, 0.8232], ["O", 0.8998, 0.8679, 0.4514], ["O", 0.3539, 0.8537, 0.895], ["O", 0.8698, 0.8593, 0.5597], ["O", 0.0546, 0.46, 0.9388], ["Si", 0.3601, 0.3515, 0.7727], ["O", 0.6531, 0.8498, 0.7301], ["Si", 0.8779, 0.3249, 0.4974], ["O", 0.3905, 0.7065, 0.6689], ["O", 0.7387, 0.3187, 0.9186], ["Si", 0.6097, 0.5177, 0.6612], ["O", 0.3748, 0.4822, 0.8708], ["O", 0.088, 0.4814, 0.6292], ["O", 0.1299, 0.5308, 0.5516], ["O", 0.2288, 0.6725, 0.6084], ["O", 0.6224, 0.1769, 0.6381], ["O", 0.6144, 0.0906, 0.9821], ["O", 0.5461, 0.4002, 0.6455], ["Si", 0.0752, 0.4099, 0.6722], ["O", 0.5584, 0.3444, 0.4928], ["O", 0.2657, 0.676, 0.5118], ["O", 0.2894, 0.5954, 0.7289], ["O", 0.0832, 0.5092, 0.709], ["O", 0.749, 0.2395, 0.7096], ["O", 0.3152, 0.8411, 0.9726], ["Si", 0.8814, 0.2704, 0.8221], ["Si", 0.7721, 0.9071, 0.7091], ["Si", 0.111, 0.5891, 0.5972], ["O", 0.8143, 0.2537, 0.4617], ["O", 0.154, 0.6176, 0.8962], ["Si", 0.3952, 0.566, 0.8295], ["O", 0.7417, 0.7308, 0.8437], ["Si", 0.1514, 0.6356, 0.718], ["Si", 0.6357, 0.0407, 0.4872], ["O", 0.1024, 0.8756, 0.5629], ["O", 0.0765, 0.7167, 0.7507], ["Si", 0.4205, 0.6463, 0.7132], ["O", 0.5577, 0.3015, 0.573], ["O", 0.8071, 0.088, 0.9391], ["O", 0.4991, 0.0083, 0.4726], ["Si", 0.8084, 0.8551, 0.8295], ["Si", 0.2302, 0.9326, 0.8948], ["Si", 0.1444, 0.6278, 0.8466], ["O", 0.0159, 0.7041, 0.5173], ["Si", 0.0888, 0.6031, 0.9403], ["Si", 0.3767, 0.7569, 0.5285], ["O", 0.9931, 0.2495, 0.5149], ["O", 0.5432, 0.3119, 0.0086], ["O", 0.8734, 0.7991, 0.7128], ["O", 0.6622, 0.6229, 0.9847], ["Si", 0.4036, 0.7894, 0.9369], ["O", 0.5387, 0.8089, 0.9548], ["O", 0.5143, 0.0729, 0.8363], ["Si", 0.5826, 0.0033, 0.7987], ["Si", 0.8154, 0.3679, 0.6994], ["O", 0.772, 0.3445, 0.5322], ["O", 0.5125, 0.6498, 0.8378], ["O", 0.131, 0.8847, 0.4822], ["O", 0.4125, 0.4823, 0.7887], ["O", 0.6811, 0.5172, 0.8741], ["Si", 0.5771, 0.6706, 0.5788], ["O", 0.6781, 0.5489, 0.7944], ["O", 0.4989, 0.9879, 0.6411], ["O", 0.6934, 0.9299, 0.5128], ["O", 0.1807, 0.3092, 0.6742], ["O", 0.2001, 0.2567, 0.9391], ["O", 0.173, 0.626, 0.9795], ["O", 0.4282, 0.933, 0.7148], ["O", 0.4036, 0.6475, 0.9277], ["Si", 0.4069, 0.5048, 0.9195], ["Si", 0.6377, 0.0315, 0.6339], ["O", 0.6998, 0.0614, 0.4433], ["Si", 0.3146, 0.184, 0.9203], ["O", 0.6072, 0.61, 0.6229], ["O", 0.9732, 0.6881, 0.9502], ["Si", 0.1819, 0.9345, 0.5262], ["O", 0.2762, 0.6501, 0.8269], ["O", 0.1951, 0.2431, 0.4711], ["O", 0.1621, 0.0788, 0.5271], ["O", 0.8756, 0.2077, 0.8676], ["Si", 0.1326, 0.6165, 0.5105], ["O", 0.6542, 0.7917, 0.5789], ["O", 0.3165, 0.4478, 0.9527], ["O", 0.4391, 0.2539, 0.7972], ["O", 0.9674, 0.2588, 0.941], ["O", 0.4293, 0.1987, 0.9492], ["Si", 0.9329, 0.7442, 0.7554], ["O", 0.4618, 0.7333, 0.7508], ["O", 0.7434, 0.4718, 0.6744], ["O", 0.5496, 0.5488, 0.4594], ["O", 0.6982, 0.0108, 0.5894], ["O", 0.6161, 0.5933, 0.538], ["Si", 0.7504, 0.1438, 0.7474], ["O", 0.849, 0.4037, 0.989], ["Si", 0.1163, 0.3656, 0.8235], ["O", 0.4877, 0.7481, 0.496], ["O", 0.3597, 0.8702, 0.4299], ["O", 0.1207, 0.5623, 0.4642], ["O", 0.1611, 0.9564, 0.8503], ["Si", 0.9908, 0.7819, 0.559], ["O", 0.1149, 0.3286, 0.8721], ["Si", 0.0939, 0.1632, 0.4933], ["O", 0.8922, 0.8424, 0.7892], ["O", 0.5341, 0.437, 0.9268], ["O", 0.285, 0.8978, 0.6462], ["Si", 0.6542, 0.6147, 0.8382], ["O", 0.6409, 0.1477, 0.52], ["O", 0.0572, 0.7417, 0.8401], ["Si", 0.5285, 0.2782, 0.6212], ["O", 0.7047, 0.9527, 0.8208], ["O", 0.3623, 0.3176, 0.7237], ["Si", 0.5165, 0.8687, 0.7475], ["Si", 0.3134, 0.2505, 0.6803], ["O", 0.0247, 0.0753, 0.4604], ["O", 0.9267, 0.448, 0.4751], ["O", 0.1082, 0.862, 0.9119], ["Si", 0.7305, 0.8992, 0.5594], ["O", 0.7286, 0.9601, 0.665], ["O", 0.6169, 0.1002, 0.7619], ["O", 0.8558, 0.8783, 0.9771], ["O", 0.5789, 0.2978, 0.861], ["Si", 0.2657, 0.7531, 0.648], ["O", 0.9443, 0.3462, 0.6772], ["O", 0.1555, 0.7242, 0.679], ["Si", 0.3811, 0.983, 0.6709], ["O", 0.8313, 0.4181, 0.745], ["O", 0.2282, 0.3436, 0.7937], ["O", 0.8061, 0.1946, 0.7897], ["O", 0.3895, 0.2566, 0.637], ["Si", 0.0901, 0.3313, 0.9202], ["Si", 0.6345, 0.3921, 0.8944], ["O", 0.321, 0.8919, 0.5329], ["O", 0.7186, 0.707, 0.4744], ["Si", 0.8117, 0.4999, 0.784]]}, "definitions": "The barrier for holes is the channel's valence edge less the insulator's, and that for electrons is the insulator's conduction edge less the channel's. By our own rule, the glass's valence edge passes over one filled level for every 20 anions, which in oxides usually puts it 0.2 to 0.7 eV under the highest, and with nitrogen can put it further. Its conduction edge passes over up to as many empty levels that are spread over fewer than ten atoms.", "run_times": ["r²SCAN and HSE06 on the channel's crystal in our DFT code (8 atoms): 40 s on 16 vCPUs (AMD EPYC).", "melt, quench and vibrations of the glass with PET-MAD, 6 runs (117 atoms): 2,438 to 2,602 s each on 4 vCPUs (AMD EPYC).", "r²SCAN relaxation of the glass in our DFT code, 6 runs (117 atoms): 114 to 294 s each on 16 vCPUs (AMD EPYC, Intel Xeon).", "levels of the glass in our DFT code, once with HSE06 and twice with dielectric-dependent PBE0, 6 runs (117 atoms): 205 to 374 s each on 16 vCPUs (AMD EPYC, Intel Xeon).", "melt and quench of the insulator on the channel with PET-MAD, 4 runs (239 atoms): 703 to 1,371 s each on 16 vCPUs (AMD EPYC, Intel Xeon).", "r²SCAN dynamics of the stack in our DFT code, 156 runs (239 atoms): 469 to 3,147 s each on 16 vCPUs (AMD EPYC, Intel Xeon).", "r²SCAN relaxation of the stack in our DFT code, 8 runs (239 atoms): 106 to 227 s each on 16 vCPUs (AMD EPYC)."]}